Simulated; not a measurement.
{"formula": "Ba2OSe", "space_group": "Cmc2_1", "property": "refractive index and optical absorption", "method": {"name": "r²SCAN+rVV10 by independent particles, moved to HSE06's gap, without excitons, local fields, phonons or spin–orbit coupling", "program": "dft", "known_error": "In our tests on 54 crystals with direct gaps over 1.2 eV, it missed the refractive index measured below the gap by 3% on average, while Abbe numbers were about a quarter too high, and absorption near the edge was often only half the measured."}, "notes": ["The onsets share the error of HSE06's gap. In our tests on 150 semiconductors to which it gave 1 to 4 eV, HSE06 missed the measured gap by 0.3 eV on average, and was up to about 1 eV too narrow in ionic ones.", "The remaining notes are on the crystal's structure and ground state.", "The gap in r²SCAN+rVV10 is typically 20 to 30% too narrow, by our tests."], "caution": "The crystal's structure or ground state is in some doubt; see the notes after the results.", "structure": {"cell": {"a": 4.408, "b": 16.903, "c": 6.823}, "sites": [["Ba", "4a", 0, 0.057, 0], ["Ba", "4a", 0, 0.3303, 0.0849], ["O", "4a", 0, 0.0808, 0.6406], ["Se", "4a", 0, 0.3194, 0.6038]], "relaxed_in": "r²SCAN+rVV10", "starting_structure": "a calculated one from the Open Quantum Materials Database"}, "values": {"refractive_index_at_long_wavelengths": 2.05, "electronic_permittivity": 4.2, "refractive_index_at_589_nm": 2.15, "refractive_index_at_589_nm_by_polarisation": {"along a": 2.14, "along b": 2.19, "along c": 2.12}, "birefringence_at_long_wavelengths": 0.043, "birefringence_at_589_nm": 0.07, "abbe_number": 13, "onset_of_direct_absorption_at_1_per_μm_eV": 3.13, "onset_above_band_gap_eV": 0.16, "onset_of_direct_absorption_at_10_per_μm_eV": 3.81, "direct_absorption_at_589_nm_per_μm": 0, "efficiency_of_an_ideal_solar_cell_0.5_μm_thick_by_direct_absorption_percent": 3.0}, "ground_state": {"method": "r²SCAN+rVV10", "program": "dft", "energy_above_hull_meV_per_atom": 142, "magnetic_order": "none"}, "notes_on_the_results": {"notes": ["Every transition is moved up by 0.64 eV, which makes the least direct gap 3.08 eV, as in HSE06. The band gap in HSE06 is 2.98 eV, and without phonons nothing is absorbed between the two.", "The transition across r²SCAN+rVV10's least direct gap, at Γ, is allowed: its Kane energy 2|p|²/m is 1.21 eV, as a mean over polarisations (2.9 along a, 0.00 along b and 0.77 along c). That is summed over the 2 transitions within about 0.03 eV of the lowest.", "Some polarisation reaches 1 per μm at 3.08 eV, and at 3.32 eV all of them do, a spread of 0.24 eV. By axis, it is first reached at 3.08 eV along a, 3.32 eV along b and 3.29 eV along c.", "Up to 10 eV, the mean ε₂, smoothed by 0.1 eV, has peaks of 4.1 at 4.5 eV and 4.9 at 7.9 eV.", "Sunlight (AM1.5G) offers 2.0 mA/cm² above the band gap of 2.98 eV, of which a film 500 nm thick on a mirror, with no reflection at its front, absorbs 1.2 by direct transitions. With only the radiative loss of a perfect absorber with that gap, a film's efficiency would be 3.0%.", "The remaining notes are on the crystal's structure and ground state.", "Another structure of this formula, one built by analogy with a form of Ba₂OTe, in space group P4/nmm, lies 114 meV per atom below the crystal."]}, "run_times": {"this_property": ["HSE06 single point with band energies (8 atoms, 48 k-points, bands at 2 k-points): 17 s on 16 vCPUs (AMD EPYC).", "r²SCAN+rVV10 single point with independent-particle optics (8 atoms, 80 k-points, 40-point k-mesh for the optics, 107 bands, k·p interpolation between the k-points): 39 s on 4 vCPUs (AMD EPYC).", "r²SCAN+rVV10 single point with independent-particle optics (8 atoms, 80 k-points, 1 k-point for the optics, 36 empty bands): 27 s on 4 vCPUs (AMD EPYC).", "Together these used 8.9 vCPU-minutes."]}}